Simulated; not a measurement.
{"formula": "PbZrO3", "space_group": "Cm", "property": "piezoelectric response", "method": {"name": "r²SCAN, from the Berry phases and stresses of strained cells, the Born charges and the vibrations at Γ, at 0 K", "program": "dft", "known_error": "In our tests of r²SCAN on three crystals like wurtzite, d₃₃ was 2 to 20% from the measured one, and a soft crystal's coefficients, or those whose electrons' and atoms' parts largely cancel, can be much further off."}, "notes": ["The coefficients are the independent ones of one domain, in Voigt's notation, with x along a and y in the plane of a and b. e is for a held strain, and d for a free crystal. Both change sign in the inverted crystal.", "The values leave out spin–orbit coupling.", "The remaining notes are on the crystal's structure and ground state.", "The gap in r²SCAN is typically 20 to 30% too narrow, by our tests.", "With spin–orbit coupling a gap in r²SCAN is usually too narrow, so it needn't be nearer the real one than the gap without."], "caution": "Some of these results are doubtful; see the notes after them.", "structure": {"cell": {"a": 8.39, "b": 8.267, "c": 4.203, "beta": 90.6}, "sites": [["Pb", "2a", 0, 0, 0], ["Pb", "2a", 0.4837, 0, 0.9485], ["Zr", "4b", 0.2133, 0.2505, 0.5209], ["O", "2a", 0.1613, 0, 0.5526], ["O", "2a", 0.7129, 0, 0.5795], ["O", "4b", 0.1873, 0.233, 0.0392], ["O", "4b", 0.4516, 0.2193, 0.5635]], "relaxed_in": "r²SCAN", "starting_structure": "a calculated one from the Materials Project"}, "values": {"largest_longitudinal_e_C_per_m2": null, "largest_longitudinal_d_pC_per_N": null, "largest_shear_d_pC_per_N": null, "size_of_hydrostatic_d_pC_per_N": null, "largest_longitudinal_g_mV_m_per_N": null, "largest_thickness_coupling_k2_percent": null, "largest_shear_thickness_coupling_k2_percent": null, "largest_clamped_film_e31f_C_per_m2": null, "largest_harvesting_figure_GPa": null, "e_C_per_m2": null, "d_pC_per_N": null}, "ground_state": {"method": "r²SCAN", "program": "dft", "energy_above_hull_meV_per_atom": 38, "magnetic_order": "none"}, "notes_on_the_results": {"notes": ["No reliable coefficients were found. With the atoms free, the lowest eigenvalue of the elastic constants, which counts a shear's constant twice, is −1626.7 GPa. That rests on the vibration at 6 cm⁻¹, a small error in which would change it greatly, so the calculation can't tell whether the crystal is mechanically stable. The lowest eigenvalue belongs to a strain in the proportions ε₄ = 1, ε₆ = −0.7, with x along a and y in the plane of a and b. What the strained cells gave in r²SCAN follows. Those numbers are for a cell that is held in this shape, and don't count as results. Elastic constants, with the atoms free and no field: C₁₁ = 168, C₁₂ = 63.8, C₁₃ = 98.4, C₂₂ = 224, C₂₃ = 87.1, C₃₃ = 208, C₄₄ = −538, C₅₅ = 59.4, C₆₆ = −207, C₁₅ = 13.9, C₂₅ = 7.5, C₃₅ = 18.2 and C₄₆ = 409 GPa. Piezoelectric stress coefficients, with x along a and y in the plane of a and b: e₁₁ = 4.26, e₁₂ = −0.32, e₁₃ = −0.74, e₁₅ = −0.13, e₂₄ = −189.01, e₂₆ = 127.08, e₃₁ = 0.46, e₃₂ = −0.75, e₃₃ = −4.06 and e₃₅ = 0.91 C/m².", "The lowest vibration at Γ, at 6 cm⁻¹, is too near zero to tell whether the crystal would distort.", "The remaining notes are on the crystal's structure and ground state.", "The crystal's relaxation began in space group Pm with 20 atoms in the primitive cell, and ended within 0.03 Å of the higher symmetry of space group Cm."]}, "run_times": {"this_property": ["r²SCAN DFPT Γ-point phonons, permittivity and Born charges with their ground state (10 atoms, 64 k-points, further k-points of its own for the field's response): 25 s on 16 vCPUs (AMD EPYC).", "r²SCAN DFPT Γ-point phonons with their ground state (10 atoms, 216 k-points): 41 s on 16 vCPUs (AMD EPYC).", "r²SCAN single point with Berry-phase polarisation, 9 runs (10 atoms, 150 k-points): 15 to 23 s each on 4 vCPUs (AMD EPYC), summing to 2.7 min.", "Together these used 29 vCPU-minutes."]}}